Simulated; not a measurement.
{"formula": "MnSb2O4", "space_group": "P4_2/mbc", "property": "surface energy and band edges", "of": {"face": "(1 1 0)", "termination": "O, with Sb at 0.94 Å and O at 2.45 Å beneath it as cut"}, "method": {"name": "r²SCAN+U (U = 1.7 eV on Mn) on a slab, with HSE06 for the band edges that are marked so", "program": "dft", "known_error": "Magnets with a gap are untested, and on ten faces of other crystals ionisation energies were on average 0.8 eV too low in r²SCAN and 0.4 eV off in HSE06, and up to 1.7 and 1.1 too low. No slab in those tests had a U."}, "notes": ["The slab was started in the crystal's magnetic order, and no other was tried at the face.", "The band edges are the crystal's own, and leave out the face's states in the gap.", "The moments are sizes, for each element's outermost atoms, however deep those lie. Each is within a sphere whose radius is about 0.4 of its atom's shortest bond, so a change in that bond at the face changes the value by that alone.", "The cut isn't flat, but goes round some atoms.", "The cut breaks 5.4 Mn–O (2.23 Å) bonds per nm², for the two new faces together.", "With a U, the d or f electrons at a face may have several states, and no other was sought.", "The slab is bare and stoichiometric. A learned potential (PET-OMat) chose its cut and starting positions, from which r²SCAN+U relaxed it, with its middle held. A reconstruction may have been missed.", "The values leave out spin–orbit coupling.", "The remaining notes are on the crystal's structure and ground state.", "In our tests on oxides of divalent Mn or Ni, the gap in r²SCAN with a U was mostly too narrow, by up to 1.8 eV.", "r²SCAN+U can choose the wrong magnetic order, or give one to a crystal that really has none."], "values": {"surface_energy_J_per_m2": 0.31, "ionisation_energy_eV": 5.67, "electron_affinity_eV": 3.78, "ionisation_energy_hse06_eV": 6.29, "electron_affinity_hse06_eV": 3.56, "gap_at_face_eV": 1.45, "filled_surface_states_above_valence_top_eV": 0.44, "tensile_surface_stress_averaged_over_directions_N_per_m": 0.3, "outer_atoms_move_out_from_slab_middle_A": {"O": -0.01}, "moment_within_spheres_of_topmost_atoms_μB": {"Mn": 4.16}, "their_moment_within_spheres_in_the_crystal_μB": {"Mn": 4.21}}, "structure": {"cell": {"a": 8.763, "c": 6.007}, "sites": [["Mn", "4d", 0, 0.5, 0.25], ["Sb", "8h", 0.1676, 0.18, 0], ["O", "8g", 0.18, 0.68, 0.25], ["O", "8h", 0.1438, 0.3999, 0]], "relaxed_in": "r²SCAN+U (U = 1.7 eV on Mn)", "starting_structure": "a calculated one from the Materials Project", "slab": {"atoms": 84, "thickness_A": 18.6, "surface_cell": {"a": 6.01, "b": 12.39, "gamma": 90.0}}}, "ground_state": {"method": "r²SCAN+U", "program": "dft", "energy_above_hull_meV_per_atom": 0, "magnetic_order": "antiferromagnetic"}, "run_times": {"this_property": ["The learned potential PET-OMat, first guess at the structure, which DFT may not use (28 atoms): 8 s on 4 vCPUs (Intel Xeon).", "The learned potential PET-OMat, screening and relaxations of candidate slabs, 4 runs: from 68 s (at most 96 atoms, 1 face) to 5.0 min (at most 200 atoms, 5 faces) on 16 vCPUs, summing to 13 min.", "r²SCAN+U relaxation in a fixed cell, 8 runs (spin-polarised, cell with vacuum): from 50 s (56 atoms, 6 k-points, 5 steps) to 18 min (140 atoms, 8 k-points, 11 steps) on 16 vCPUs, summing to 35 min.", "r²SCAN+U single point, 14 runs (spin-polarised): from 26 s (56 atoms, 4 k-points, cell with vacuum) to 7.3 min (140 atoms, 10 k-points, cell with vacuum) on 16 vCPUs (AMD EPYC), summing to 33 min.", "r²SCAN+U single point, 3 runs (spin-polarised): from 22 s (28 atoms, 36 k-points) to 52 s (28 atoms, 32 k-points) on 4 vCPUs, summing to 1.8 min.", "r²SCAN+U single point with band energies, 4 runs (spin-polarised, cell with vacuum): from 2.2 min (84 atoms, 8 k-points, bands at 14 k-points) to 11 min (140 atoms, 10 k-points, bands at 11 k-points) on 16 vCPUs (AMD EPYC), summing to 28 min.", "r²SCAN+U single point with band energies (28 atoms, 16 k-points, bands at 1 k-point, spin-polarised): 16 s on 4 vCPUs (AMD EPYC).", "HSE06 single point (28 atoms, 16 k-points, spin-polarised): 59 s on 16 vCPUs (AMD EPYC).", "HSE06 single point, 4 runs (spin-polarised, cell with vacuum): from 2.1 min (56 atoms, 2 k-points) to 7.8 min (84 atoms, 3 k-points) on 16 vCPUs (AMD EPYC), summing to 17 min.", "Together these used 34 vCPU-hours.", "These runs were for 4 cuts of its faces together."]}}